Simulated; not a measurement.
{"reaction": "SiEtCl3 → SiEtCl2 + Cl", "what": "Loss of Cl from trichloro(ethyl)silane as a radical, in the gas", "ligands": {"Et": "ethyl"}, "about": "Each species is calculated as one uncharged molecule in vacuum, in its lowest form found, whatever its form in a real solid, liquid or vapour. Molecules are chosen to fill series, and some have never been made.", "series": ["Loss of Cl from MEtCl3 as a radical, in the gas", "Loss of X from SiEtX3 as a radical, in the gas", "Loss of Cl from SiCl3Z as a radical, in the gas"], "method": {"program": "The DFT code, in Gaussian basis sets, with all electrons and scalar relativity (X2C).", "structures": "Shapes, conformers and spins were searched with the learned potential OrbMol-v2. The lowest few of each spin were then relaxed in PBE0-D3(BJ), which also gave the harmonic vibrations. That used x2c-TZVPPall on C and H, and the energies' basis on other atoms.", "energies": "Single points on those structures, each with a search for lower electronic states, in x2c-TZVPPall (quadruple zeta from K on) with added diffuse functions, and with no counterpoise correction. Open shells are unrestricted, and so is a singlet where that lowers it. Each species has the spin that is lowest in ωB97M-V, which is the main method. ωB97M(2) is a double hybrid.", "CCSD(T)": "On restricted Hartree–Fock orbitals, in x2c-TZVPPall, plus MP2's change on going to x2c-QZVPPall with added diffuse functions. Hf to Hg instead have cc-pwCVTZ-PP and cc-pwCVQZ-PP, with core potentials. The valence is correlated, with any shells just under it, and the rest is frozen. It isn't extrapolated to a complete basis.", "thermal_terms": "An ideal gas at 1 bar, of rigid rotors with PBE0-D3(BJ)'s unscaled harmonic vibrations. The entropy of modes under about 100 cm⁻¹ is damped by Grimme's formula. Only one conformer counts, so entropies and free energies of floppy molecules are rough. All the methods share these terms, and the spin–orbit shift.", "charges_and_bond_orders": "Intrinsic charges and spin populations come from the DFT code's own form of intrinsic atomic orbitals, and bond orders are Wiberg–Mayer indices in similar orbitals.", "spin_orbit_coupling": "Only degenerate radicals' first-order lowering is counted, from their PBE0 orbitals, or for a free atom from the DFT code's built-in PBE atom."}, "check_against_measurements": "On 36 measured main-group bond enthalpies (nearly all to H, halogens or alkyls, and none of them to Ga or In), ωB97M-V is off by a mean of 10 kJ/mol (3.1%), and passes the marks that were set beforehand. Its changes between like molecules are 18% off, and 40 of the 40 clear ones have the right sign. The other methods' mean errors are PBE0-D3(BJ) 4.7% on 39, r²SCAN-D4 5.4% on 39, ωB97M(2) 3.3%, CCSD(T) 3.3% on 38. Cases that the two ωB97M functionals were probably fitted to don't count for those.", "check_of_the_search": "Of 139 random reactions that were searched again, with 2.5 times the effort and other random starts, 0 of 263 species and 2 of 32 saddles came out over 4 kJ/mol lower. The largest fall in a barrier was 41 kJ/mol (13%). The reaction enthalpies moved by a mean of 0.1 kJ/mol (0.04%). That leaves out 1 whose repeat hadn't ended.", "products_less_reactants": {"enthalpy_at_298_K_kJ_per_mol": {"ωB97M-V": 475.5, "PBE0-D3(BJ)": 456.4, "r²SCAN-D4": 455.5, "ωB97M(2)": 470.7, "CCSD(T)": 463.8}, "agreement": "The 5 values agree on its sign. They span 20 kJ/mol, or 4% of ωB97M-V's.", "its_parts_kJ_per_mol": {"ωB97M-V electronic energy": 482.8, "spin–orbit shift": -3.7, "PBE0-D3(BJ) zero-point energy": -6.3, "heating to 298 K": 2.7}, "PBE0-D3(BJ)_entropy_at_298_K_J_per_mol_K": 141, "ωB97M-V_Gibbs_energy_at_1_bar_kJ_per_mol": {"298 K": 434, "500 K": 405, "700 K": 376}, "D3(BJ)_dispersion's_part_of_PBE0's_value_kJ_per_mol": 7.0}, "the_broken_bond_in_PBE0-D3(BJ)": {"ligand": "Cl", "distances_Å": {"Si–Cl": 2.042}, "bond_order": 0.89, "relaxed_force_constant_N_per_m": 283, "ligand's_intrinsic_charge_e": -0.31, "ligand's_Bader_charge_e": -0.76, "electronic_energy_to_part_the_unrelaxed_fragments_kJ_per_mol": 465, "their_relaxation_afterwards_kJ_per_mol": {"the rest": -2, "the ligand": 0}}, "ceilings_on_the_rate": {"method": "A rough ceiling, as no path was searched: the equilibrium constant, times the rate at which the two products would rejoin if every collision of hard spheres 5 Å across did so, and at most kT/h. A barrier to rejoining, a change of spin or the need to line up makes the real rate lower, perhaps by powers of ten. It's the forward rate alone, in the high-pressure limit, so a small molecule at a reactor's pressure can be far slower, and a surface far faster. The rates aren't checked against measurements, and an error of 10 kJ/mol changes one 8-fold at 300 °C. The methods share their entropies, whose error can be tenfold too, and isn't in the spread.", "200 °C": {"log10_of_the_rate_per_s": {"ωB97M-V": -35.2, "PBE0-D3(BJ)": -33.1, "r²SCAN-D4": -33.0, "ωB97M(2)": -34.7, "CCSD(T)": -34.0}, "spread_across_methods_in_powers_of_ten": 2.2, "in_ωB97M-V": {"set_by": "the products' parting", "ΔH_kJ_per_mol": 476, "log10_of_the_prefactor_of_exp(−ΔH/RT)_per_s": 17.3}}, "300 °C": {"log10_of_the_rate_per_s": {"ωB97M-V": -26.1, "PBE0-D3(BJ)": -24.4, "r²SCAN-D4": -24.3, "ωB97M(2)": -25.7, "CCSD(T)": -25.0}, "spread_across_methods_in_powers_of_ten": 1.8, "in_ωB97M-V": {"set_by": "the products' parting", "ΔH_kJ_per_mol": 476, "log10_of_the_prefactor_of_exp(−ΔH/RT)_per_s": 17.3}}, "400 °C": {"log10_of_the_rate_per_s": {"ωB97M-V": -19.7, "PBE0-D3(BJ)": -18.2, "r²SCAN-D4": -18.1, "ωB97M(2)": -19.3, "CCSD(T)": -18.8}, "spread_across_methods_in_powers_of_ten": 1.6, "in_ωB97M-V": {"set_by": "the products' parting", "ΔH_kJ_per_mol": 476, "log10_of_the_prefactor_of_exp(−ΔH/RT)_per_s": 17.2}}}, "species": [{"species": "SiEtCl3", "name": "trichloro(ethyl)silane", "formula": "C2H5Cl3Si", "spin": "singlet", "starts_relaxed": {"by the learned potential": 16, "by DFT, until clearly higher": 1}, "in_PBE0-D3(BJ)": {"bonds_to_the_centre": [{"ligand": "Et", "count": 1, "distances_Å": {"Si–C": 1.848}, "bond_order": 0.86, "relaxed_force_constant_N_per_m": 300, "ligand's_intrinsic_charge_e": -0.23}, {"ligand": "Cl", "count": 3, "distances_Å": {"Si–Cl": 2.042}, "bond_order": 0.89, "relaxed_force_constant_N_per_m": 283, "ligand's_intrinsic_charge_e": -0.31}], "angles_degrees": {"C–Si–Cl": [111], "Cl–Si–Cl": [108]}, "centre's_charge_e": {"intrinsic": 1.15, "Bader": 2.9}, "dipole_moment_D": 2.15, "highest_filled_level_eV": -8.97, "orbital_gap_eV": 8.58, "zero_point_energy_kJ_per_mol": 187.7, "entropy_at_298_K_J_per_mol_K": 386, "strongest_harmonic_infrared_bands_[cm⁻¹,km/mol]": [[574, 116], [602, 180], [712, 71], [724, 72], [3132, 28]], "atoms_Å": "Si 0.000 0.000 0.000; C -2.528 0.455 -1.196; C -1.837 -0.202 -0.006; H -2.345 1.530 -1.218; H -3.607 0.302 -1.149; H -2.174 0.038 -2.140; H -2.035 -1.278 0.023; H -2.202 0.208 0.940; Cl 0.512 1.976 0.050; Cl 0.825 -0.824 -1.676; Cl 0.815 -0.915 1.631"}}, {"species": "SiEtCl2", "name": "dichloro(ethyl)silicon", "formula": "C2H5Cl2Si", "spin": "doublet", "⟨S²⟩_in_ωB97M-V": 0.751, "starts_relaxed": {"by the learned potential": 24, "by DFT, until clearly higher": 2}, "in_PBE0-D3(BJ)": {"bonds_to_the_centre": [{"ligand": "Et", "count": 1, "distances_Å": {"Si–C": 1.874}, "bond_order": 0.9, "relaxed_force_constant_N_per_m": 258, "ligand's_intrinsic_charge_e": -0.21}, {"ligand": "Cl", "count": 2, "distances_Å": {"Si–Cl": 2.062}, "bond_order": 0.95, "relaxed_force_constant_N_per_m": 259, "ligand's_intrinsic_charge_e": -0.31}], "angles_degrees": {"C–Si–Cl": [109], "Cl–Si–Cl": [108]}, "centre's_charge_e": {"intrinsic": 0.83, "Bader": 2.12}, "centre's_intrinsic_spin_population": 0.77, "dipole_moment_D": 2.19, "highest_filled_level_eV": -6.37, "orbital_gap_eV": 3.6, "zero_point_energy_kJ_per_mol": 181.4, "entropy_at_298_K_J_per_mol_K": 362, "strongest_harmonic_infrared_bands_[cm⁻¹,km/mol]": [[477, 32], [549, 124], [671, 50], [703, 50], [3052, 28]], "atoms_Å": "Si 0.000 0.000 0.000; C -2.533 0.511 -1.201; C -1.814 -0.414 -0.222; H -2.492 1.548 -0.868; H -3.584 0.229 -1.292; H -2.086 0.460 -2.195; H -1.864 -1.456 -0.551; H -2.270 -0.371 0.771; Cl 0.169 1.931 0.701; Cl 0.950 -0.114 -1.827"}}, {"species": "Cl", "name": "chlorine atom", "formula": "Cl", "smiles": "[Cl]", "spin": "doublet", "⟨S²⟩_in_ωB97M-V": 0.752}], "run_times": ["search over shapes, conformers and spins, with the learned potential OrbMol-v2, 2 runs (10 to 11 atoms): 21 to 30 s each on 4 vCPUs (AMD EPYC).", "PBE0-D3(BJ) relaxations and vibrations, in the DFT code, 3 runs (1 to 11 atoms): 5 to 210 s each on 4 vCPUs (AMD EPYC, Intel Xeon).", "single points in four functionals, with PBE0's charges and bond orders, in the DFT code, 3 runs (1 to 11 atoms): 7 to 98 s each on 4 vCPUs (AMD EPYC, Intel Xeon).", "CCSD(T) in a triple-zeta basis, and MP2 in a quadruple-zeta one, in the DFT code, 2 runs (10 to 11 atoms): 52 to 125 s each on 16 vCPUs (AMD EPYC).", "CCSD(T) in a triple-zeta basis, and MP2 in a quadruple-zeta one, in the DFT code (1 atoms): 4 s on 4 vCPUs (AMD EPYC).", "PBE0-D3(BJ) single points of the two unrelaxed fragments, in the DFT code (10 atoms): 8 s on 4 vCPUs (AMD EPYC)."]}